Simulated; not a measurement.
{"formula": "CrH", "space_group": "P6_3/mmc", "property": "the elastic constants, and the bulk, shear and Young's moduli", "method": {"name": "small strains, starting from the crystal as relaxed in LDA", "program": "our DFT code", "run_in": "LDA", "as_run": ["Our DFT code strained the relaxed crystal, in LDA."], "in_general": "The cell is strained slightly along each independent direction, its atoms are relaxed, and the elastic constants are read from the stresses, in the ground state's own method and magnetic order. The moduli are Hill's means for a dense polycrystal at 0 K. They say how a perfect crystal gives at first, and nothing of when it yields or breaks. Our DFT code, VASP or ABINIT gives the forces and stresses, and our own scripts fit the constants to them. Outside our DFT code they also relax the atoms, and they correct VASP's stress for its cutoff."}, "notes": ["Our DFT code strained the relaxed crystal, in LDA."], "structure": {"cell": {"a": 2.624, "c": 4.264}, "sites": [["Cr", "2c", "1/3", "2/3", 0.25], ["H", "2a", 0, 0, 0]], "relaxed_in": "LDA", "starting_structure": "a calculated one from the Alexandria database"}, "values": {"bulk_modulus_in_GPa": 287, "shear_modulus_in_GPa": 180, "Young's_modulus_in_GPa": 448}, "notes_on_the_results": {"notes": ["Elastic constants in GPa (atoms relaxed under strains of about 2%, x along a and y in the plane of a and b): C₁₁ = 495, C₁₂ = 194, C₁₃ = 168, C₃₃ = 534, C₄₄ = 216.", "A polycrystal, by Hill's mean: bulk modulus 287 GPa, shear modulus 180 GPa, Young's modulus 448 GPa, Poisson's ratio 0.24."]}, "run_times": {"this_calculation": ["Our DFT code, LDA relaxation in a fixed cell for the elastic constants, 3 runs (4 atoms, 13,328 k-points): from 2 s (1 step) to 15 s (3 steps) on 16 vCPUs (AMD EPYC), summing to 27 s.", "Our DFT code, LDA relaxation in a fixed cell for the elastic constants (4 atoms, 13,328 k-points, 1 step): 3 s on 4 vCPUs (AMD EPYC).", "Together these used 7.4 vCPU-minutes."]}}